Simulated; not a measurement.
{"formula": "Cs4NdAc3S8", "space_group": "R-3m", "property": "Bader charges", "method": {"name": "r²SCAN+rVV10, with Bader's analysis of the density", "program": "our DFT code", "known_error": "In our tests on ten compounds of lanthanides with 4f in the core, our DFT code's charge on the lanthanide was 0.03 to 0.08 e higher than VASP's, and no other element's differed by more."}, "notes": ["A Bader charge is not an oxidation state: in a salt it's usually smaller, and in an alloy it also counts how the atoms share the space.", "Our own script averages the atoms' charges, and gives any maximum of the density on a bond between two like atoms of a non-metal or metalloid to those atoms.", "The values leave out spin–orbit coupling.", "The remaining notes are on the crystal's structure and ground state.", "Nd is calculated as trivalent, with its 4f electrons held in the core, so their moment and levels are left out. Its PAW file is pslibrary's, regenerated with an added f projector that was set by agreement with VASP.", "The gap in r²SCAN+rVV10 is usually too narrow, but the 4f levels that are left out, above all Pr's and Tb's, can really lie inside a wide gap, and make the real one narrower still.", "The ground state's values with spin–orbit coupling are our DFT code's without it, plus the changes that VASP finds in r²SCAN, since our DFT code can't add it with our PAW files that hold 4f electrons in the core."], "values": {"mean_charges_e": {"Cs": 0.79, "Nd": 1.98, "Ac": 2.06, "S": -1.42}, "mean_basin_volumes_Å3": {"Cs": 38.6, "Nd": 20.1, "Ac": 25.3, "S": 36.1}}, "structure": {"cell": {"a": 8.787, "c": 24.176}, "sites": [["Cs", "3a", 0, 0, 0], ["Cs", "9e", 0.5, 0, 0], ["Nd", "3b", 0, 0, 0.5], ["Ac", "9d", 0.5, 0, 0.5], ["S", "6c", 0, 0, 0.2321], ["S", "18h", 0.1614, 0.8386, 0.5639]], "relaxed_in": "r²SCAN+rVV10", "starting_structure": "a calculated one from the Alexandria database"}, "ground_state": {"method": "r²SCAN+rVV10", "program": "our DFT code", "energy_above_hull_meV_per_atom": 8, "magnetic_order_without_4f_moments": "none"}, "run_times": {"this_property": ["Our DFT code, r²SCAN+rVV10 single point with Bader charges (16 atoms, 108 k-points): 18 s on 16 vCPUs (Intel Xeon)."]}}